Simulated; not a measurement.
{"formula": "BaTa2O6", "space_group": "P-31m", "property": "point defect", "of": {"defect": "C on O's site"}, "method": {"name": "r²SCAN supercell at one k-point, searched from several starting structures in PBEsol, relaxed in VASP, given its energies by single points in our DFT code, corrected for its size, and set against HSE06's band edges", "program": "VASP 6.6.1 for the supercells' structures, with our DFT code for their energies, our DFT code for the band edges and the permittivity, and pydefect 0.10.1 for the correction", "known_error": "Twenty-four acceptors' levels were 0.26 eV from measured ones on average, and mostly too deep; formation energies were 0.5 eV off for Schottky and Frenkel pairs, nearly all in halides, and a like calculation of neutral oxygen vacancies was 0.8 eV off. All those tests but the oxygen vacancies' had VASP's energies for the supercells, and not our DFT code's. The cells weren't relaxed again in our DFT code, which would usually change the energies only slightly. A capture's relaxation and emission peak are more sensitive to that."}, "notes": ["Charges from +4 to −2 were calculated, in a supercell of 72 atoms whose images lie 10.7 Å apart. There, at one mean-value k-point, away from Γ, VASP relaxed 25 defect structures with PBEsol, and then, with r²SCAN, the best at each charge that the defect held. A relaxation stops, often at its first step in the second functional, once it is predicted to gain under 4 meV more in the first or 8 meV in the second, and that gain is counted. One that runs out of steps may have up to 50 meV left. The size correction (after Kumagai and Oba) uses a static permittivity of 9.5 to 18.3 by axis.", "The remaining notes are on the crystal's structure and ground state.", "In a wide-gap oxide of Ti, V, Nb, Ta, Mo or W, the gap in r²SCAN is typically 0 to 15% below the measured edge of absorption, by our tests."], "caution": "Some of these results are doubtful; see the notes after them.", "values": {"host_band_gap_eV": 5.93, "stable_charges": [4, 2, 1, -1, -2], "further_charges_may_be_stable": true, "transition_levels": [{"charges": "+4/+2", "above_valence_band_eV": 2.01, "below_conduction_band_eV": 3.92}, {"charges": "+2/+1", "above_valence_band_eV": 2.59, "below_conduction_band_eV": 3.34}, {"charges": "+1/-1", "above_valence_band_eV": 3.17, "below_conduction_band_eV": 2.76}, {"charges": "-1/-2", "above_valence_band_eV": 3.17, "below_conduction_band_eV": 2.76}], "formation_energy_with_fermi_level_at_valence_band_top_eV": {"+4": null, "+3": -2.6, "+2": null, "+1": 1.66, "0": 4.89, "-1": 8.0, "-2": 11.17}, "formation_energy_with_fermi_level_in_mid_gap_eV": 4.62, "growth_for_these_energies": {"favours_the_defect": "most", "chemical_potentials_from_elements_at_0_K_eV": {"C": 0.0, "O": -3.9}, "in_equilibrium_with": ["elemental C", "solid TaC from the Materials Project", "solid Ba₃Ta₅O₁₅ from the Materials Project"]}, "unpaired_electrons": {"+4": 0, "+2": null, "+1": 1, "-1": 1, "-2": 0}}, "structure": {"cell": {"a": 5.351, "c": 5.679}, "sites": [["Ba", "1a", 0, 0, 0], ["Ta", "2d", "1/3", "2/3", 0.5], ["O", "6k", 0.3953, 0, 0.303]], "relaxed_in": "r²SCAN", "starting_structure": "a calculated one from the Alexandria database"}, "ground_state": {"method": "r²SCAN", "program": "our DFT code", "energy_above_hull_meV_per_atom": 17, "magnetic_order": "none"}, "notes_on_the_results": {"notes": ["Aligned by the mean electrostatic potential, HSE06's valence-band top lies 0.71 eV below r²SCAN's, and its conduction-band bottom 0.39 eV above r²SCAN's, whose gap is 4.84 eV with the supercell's settings. These values leave out spin–orbit coupling, which narrows the ground state's gap by 0.05 eV. Unless it is said below, a deep level stays put while those edges move, so its depth changes by that edge's shift.", "The formation energies and levels are from single points in our DFT code with r²SCAN, at the same k-point, on the structures that VASP relaxed: the perfect cell's and the defect's at charges of +4, +3, +2, +1, 0, −1 and −2. The elements' energies are our DFT code's too, as the chemical potentials are. The structures, the spins, the orbitals that decide which states count and the relaxation that follows a capture are VASP's. So are r²SCAN's own gap and band edges above, and the energy by which the perfect crystal traps a carrier, which therefore compares only roughly with the energies here.", "The level (+4/+2) takes more than one electron at once (negative U), and there the charge +3 lies 0.35 eV higher. The level (+1/−1) takes more than one electron at once, but there the charge 0 lies 0.06 eV higher, so near that a negative U isn't shown.", "At a charge of −2, it has 2 Ta at 1.94 Å and 1 Ba at 2.74 Å, where O had 2 Ta at 1.99 Å and 1 Ba at 2.73 Å, and lies 0.3 Å off the site. At a charge of −1, with one unpaired electron and 58% of the atoms' spin on one C, it has 2 Ta at 2.04 Å and 1 Ba at 2.81 Å, where O had 2 Ta at 1.99 Å and 1 Ba at 2.73 Å. At a charge of +1, with one unpaired electron and 79% of the atoms' spin on one C and one O, it has 1 O at 1.47 Å and 2 Ta at 2.05 Å, where O had 2 Ta at 1.99 Å and 1 Ba at 2.73 Å (of which 1 Ba is now 3.26 Å away), and lies 0.6 Å off the site. At a charge of +2, it has 1 O at 1.29 Å and 2 Ta at 2.08 Å, where O had 2 Ta at 1.99 Å and 1 Ba at 2.73 Å (of which 1 Ba is now 3.99 Å away), and lies 1.1 Å off the site. At a charge of +4, it has 2 O at 1.32 Å, where O had 2 Ta at 1.99 Å and 1 Ba at 2.73 Å (of which 1 Ba is now 5.59 Å away and 2 Ta are now 3.26 to 3.29 Å away), and lies 2.8 Å off the site, and one O atom has moved 2.1 Å towards the defect's site.", "At a charge of 0 it or the atoms near it can rearrange, but the best such structure that was found misses being stable by 0.06 eV where it comes nearest: it has 1 O at 1.67 Å and 2 Ta at 1.99 Å, where O had 2 Ta at 1.99 Å and 1 Ba at 2.73 Å (of which 1 Ba is now 3.06 Å away), and lies 0.5 Å off the site, and one O atom has moved 0.8 Å off its site.", "At a charge of +4 at least one starting structure didn't settle, or rearranged the whole cell, and is left out.", "O₂ is taken as no richer than at 1000 K and 1 bar, and all else is at 0 K. With the Fermi level near enough to the valence-band top, or less than 0.35 eV below the conduction-band bottom, its energy is below zero, so it would form until it had pushed the Fermi level back.", "The size correction reaches 2.3 eV, so the energy at a charge of +4 is less sure. No charge more positive than +4 was calculated, though it may reach one, so a level may be missing, and the formation energy too high. At a charge of +4 it has moved so far that it is really an interstitial beside a vacancy. Only the nearest neighbours are listed, so longer bonds may be left out. In such a compound of Ta, HSE06's gap may be too wide as well as too narrow, and the levels' depths err with it. The edges' error also passes into the formation energies of charged states, and of those with a shallow or localised carrier.", "At one or more charges, the potentials at the distant atoms, on which the correction for the supercell's size is aligned, disagree among themselves. So that correction is unusually uncertain there, and the values that it's likeliest to spoil aren't given.", "With two or more holes, this defect may have a lower structure than the search found, since the atoms around it can then bond or move in more ways than were tried. So the values that this is likeliest to change aren't given, and the others are for the structures that were found.", "The remaining notes are on the crystal's structure and ground state.", "The crystal lies 17 meV per atom above another structure of this formula, one built by analogy with a form of BaNb₂O₆, in space group Pbam."]}, "run_times": {"this_property": ["Our DFT code, r²SCAN single point (9 atoms, 81 k-points): 4 s on 4 vCPUs (AMD EPYC 9R45).", "Our DFT code, HSE06 single point with band energies (9 atoms, 4×4×4 k-mesh, bands at 5 k-points): 67 s on 16 vCPUs (Intel Xeon).", "Our DFT code, r²SCAN single point with band energies (9 atoms, 180 k-points, bands at 4 k-points): 8 s on 4 vCPUs (Intel Xeon 6975P-C).", "Our DFT code, r²SCAN DFPT Γ-point phonons, permittivity and Born charges with their ground state (9 atoms, 81 k-points, further k-points of its own for the field's response): 13 s on 16 vCPUs (AMD EPYC).", "pydefect, finite-size charge corrections, 27 runs: 1 to 4 s each on 4 vCPUs, summing to 64 s.", "Our DFT code, r²SCAN single point, 8 runs (72 atoms, 1 k-point): from 46 s to 97 s (spin-polarised, charged cell) on 4 vCPUs (Intel Xeon), summing to 8.5 min.", "Its runs, timed or not, include those on the perfect crystal, and any on an element, but not those behind its hull of competing phases."]}}